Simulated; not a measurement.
{"formula": "Zr6Pd5Cu", "space_group": "P-1", "property": "relaxed structure and formation energy", "method": {"name": "r²SCAN", "program": "dft", "known_error": "On alloys and other crystals with few anions or none in our tests, it missed measured formation enthalpies by 0.05 eV per atom and volumes by 1.5% on average. Its competing phases and elements may have used any of our builds. Put on one zero, their energies agreed within 0.13 meV per atom in nine of ten, but about one magnetic run in fifty ended in another state."}, "notes": ["The hull is built from a list of measured and predicted phases of these elements, in the same method. Most of those were relaxed by a learned potential and then loosely by DFT, which in a few left the potential's cell as it was.", "In our tests the cohesive energies of 22 transition metals missed by 0.4 eV per atom on average, and a compound carries its elements' errors in proportion.", "The states at the Fermi level are averaged over about 0.1 eV.", "A label such as Zr1 counts that element's sites, in the structure's order.", "The formation energy is relative to ω-Zr (lower in r²SCAN than its usual form), fcc Pd (ferromagnetic in r²SCAN, unlike the real metal; the moments lower that metal by about 10 meV per Pd atom) and fcc Cu.", "Our list of phases has no other structure of this formula, so none was compared.", "r²SCAN can give a metal moments that are too large, or that the real one lacks, and can choose the wrong order."], "structure": {"cell": {"a": 4.771, "b": 6.914, "c": 7.861, "alpha": 64.21, "beta": 73.68, "gamma": 90.12}, "sites": [["Zr", "2i", 0.1864, 0.4316, 0.644], ["Zr", "2i", 0.2011, 0.9121, 0.6804], ["Zr", "2i", 0.4934, 0.7267, 0.0425], ["Pd", "1a", 0, 0, 0], ["Pd", "2i", 0.2787, 0.8738, 0.3271], ["Pd", "2i", 0.279, 0.3003, 0.3182], ["Cu", "1c", 0, 0.5, 0]], "relaxed_in": "r²SCAN", "before_relaxation": {"source": "a calculated one from the Alexandria database", "space_group": "P-1", "cell": {"a": 4.669, "b": 7.118, "c": 7.904, "alpha": 63.45, "beta": 75, "gamma": 89.98}, "sites": [["Zr", "2i", 0.1733, 0.4289, 0.6457], ["Zr", "2i", 0.174, 0.9089, 0.6846], ["Zr", "2i", 0.4912, 0.7277, 0.0408], ["Pd", "1a", 0, 0, 0], ["Pd", "2i", 0.3142, 0.8662, 0.3347], ["Pd", "2i", 0.3156, 0.2993, 0.3254], ["Cu", "1c", 0, 0.5, 0]]}}, "values": {"formation_energy_eV_per_atom": -0.528, "energy_above_hull_meV_per_atom": 67, "cohesive_energy_eV_per_atom": 5.41, "band_gap_eV": 0.0, "states_at_fermi_level_per_eV_per_atom": 0.79, "unenhanced_sommerfeld_coefficient_mJ_per_K2_per_mol_of_atoms": 1.86, "density_g_per_cm3": 8.56, "volume_Å3_per_atom": 18.48, "magnetic_order": "antiferromagnetic", "kind_of_order_is_decided_in_this_method": true, "net_moment_μB_per_formula_unit": 0.0, "dimensions_of_bonding": 3, "is_polar": false, "nearest_neighbours_Å": {"Zr–Pd": 2.71, "Zr–Cu": 2.78}, "neighbours": {"Zr1": "7 Pd at 2.91 to 3.31 Å, 1 Cu at 2.93 Å and 6 Zr at 3.05 to 3.48 Å", "Zr2": "7 Pd at 2.71 to 2.89 Å, 1 Cu at 2.78 Å and 6 Zr at 3.18 to 3.64 Å", "Zr3": "6 Pd at 2.76 to 3.02 Å, 2 Cu at 2.90 and 3.00 Å and 6 Zr at 3.06 to 3.54 Å", "Pd1": "8 Zr at 2.75 to 3.02 Å and 2 Pd at 3.02 Å", "Pd2": "8 Zr (7 at 2.73 to 2.95 and 1 at 3.31 Å) and 3 Pd (1 at 2.92, 1 at 3.02 and 1 at 3.03 Å)", "Pd3": "8 Zr at 2.71 to 3.30 Å, 2 Pd at 2.92 and 3.03 Å and 1 Cu at 2.97 Å", "Cu": "8 Zr at 2.78 to 3.00 Å and 2 Pd at 2.97 Å"}, "lowest_mixture_of_other_formulas": [{"formula": "ZrPd", "space_group": "Cmcm", "share_of_atoms": 0.783, "formation_energy_eV_per_atom": -0.68, "structure_is_from": "the Materials Project"}, {"formula": "Zr7Cu10", "space_group": "Cmce", "share_of_atoms": 0.142, "formation_energy_eV_per_atom": -0.183, "structure_is_from": "the Materials Project"}, {"formula": "Zr2Pd", "space_group": "I4/mmm", "share_of_atoms": 0.075, "formation_energy_eV_per_atom": -0.49, "structure_is_from": "the Materials Project"}], "energy_above_that_mixture_meV_per_atom": 67}, "notes_on_the_results": {"notes": ["DFT reaches this structure both by itself and after a learned potential has taken the relaxation's first steps. No distortion of lower symmetry was looked for, except any that an order of spins or orbitals brings, so the crystal may be unstable against one."]}, "run_times": {"relaxation_and_ground_state": ["The learned potential PET-MAD, first guess at the structure, which DFT may not use (12 atoms): 19 s on 4 vCPUs (AMD EPYC).", "r²SCAN single point, 2 runs (12 atoms, 45 k-points, spin-polarised): 25 to 38 s each on 4 vCPUs (AMD EPYC).", "r²SCAN single point, 24 runs: from 10 s (12 atoms, 180 k-points, light settings) to 7.2 min (24 atoms, 100 k-points, spin-polarised, light settings) on 16 vCPUs, summing to 35 min.", "r²SCAN relaxation, 3 runs (spin-polarised): from 69 s (12 atoms, 80 k-points, 8 steps) to 5.5 min (24 atoms, 100 k-points, 7 steps) on 16 vCPUs (Intel Xeon), summing to 8.6 min.", "r²SCAN single point, 2 runs (24 atoms, spin-polarised, light settings): 1.8 min (90 k-points) and 4.3 min (100 k-points) on 16 vCPUs.", "r²SCAN single point with band energies (24 atoms, 252 k-points, bands at 319 k-points, spin-polarised): 7.5 min on 16 vCPUs (Intel Xeon).", "Together these used 15 vCPU-hours."]}}